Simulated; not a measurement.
{"material": "amorphous SiO₂/largely crystalline HfO₂ with an oxide layer of 75% B and 25% Lu", "family": "dipole layers between amorphous silica and largely crystalline hafnia", "design": {"dopant": "Lu", "codopant": "B", "share": 75}, "added_cations_1e14_per_cm2": {"B": 5.44, "Lu": 1.81}, "method": "Learned potentials made this structure. NEP89 quenched the two films, and PET-MAD relaxed them, and then, with every mass set to 25 u, melted the middle of the stack at 5000 K, held it at 3200 K for 4.5 ps, cooled it to 1400 K in 9 ps and then to 100 K, and relaxed it. r²SCAN at 500 eV (PAW, Γ point, dipole correction) then relaxed it for up to 12 steps, towards 0.12 eV/Å. Atoms tagged 0 stayed where the potentials put them, and those tagged 2 moved as one body. The undoped stacks' and crystalline oxides' values were calculated beforehand in the DFT code, with the same PAW files. A threshold shift is the vacuum step of a blank, which is the same stack with a layer of HfO₂, less this stack's.", "check_against_measurements": "This method missed its check: for six elements, differences between mean shifts were 0.32 V off, where 0.25 was allowed and predicting no change gives 0.44. That supports a large change's direction, and not its size. The other quantities are unchecked. No measured shift was compared for B. No measured shift was compared for Lu.", "limits": "There is no silicon channel, gate metal or fixed charge, and the layer was put at the interface by hand. The potentials have no explicit long-range electrostatics. PET-MAD's energies favour large dipoles more than r²SCAN's do, so it probably exaggerates differences between layers. The slab's free faces can set its gap. The melt's height is fixed by an assumed volume for each oxide, which the added thickness mostly repeats.", "note": "This is one small glass. Its step scatters from glass to glass by 0.6 to 1.2 V, depending on the layer, so only the mean of many is a prediction. A state's shares are as the DFT code divides it among the atoms, and another division would give other shares.", "zero_of_the_shifts": "The blank only adds HfO₂ to HfO₂, which should shift nothing, yet its vacuum step lies 0.26 ± 0.05 V from that of the stack with no layer, for an unknown cause. So the zero of these shifts is unsure by about that much, and those from the blank were mostly more negative than the measured ones. This layer's mean shift is negative from the blank and positive from the stack with no layer, so the calculation doesn't show which way it moves a threshold.", "threshold_shift_of_all_cells_V": {"mean": -0.133, "standard_error": 0.079, "cells": 128, "mean_from_the_stack_with_no_layer": 0.132}, "r2SCAN": {"vacuum_step_hafnia_less_silica_eV": -1.802, "slab_gap_eV": 4.421, "highest_filled_state_shares": {"O": 0.94, "Si": 0.0, "Hf": 0.03, "B": 0.01, "Lu": 0.02}, "lowest_empty_state_shares": {"O": 0.4, "Si": 0.0, "Hf": 0.6, "B": 0.0, "Lu": 0.0}, "threshold_shift_V": -0.093, "largest_force_left_eV_per_angstrom": 0.046, "dopants": {"B": {"effective_coordination_number": 2.95, "oxygen_bond_angstrom": 1.374, "share_of_its_oxygens_on_Si": 0.4, "share_of_its_oxygens_on_Hf": 0.47}, "Lu": {"effective_coordination_number": 4.68, "oxygen_bond_angstrom": 2.179, "share_of_its_oxygens_on_Si": 0.22, "share_of_its_oxygens_on_Hf": 0.78}}, "Si_O_Si_bridges": 44, "oxygens_on_one_Si": 8, "O_O_bonds": 0}, "structure_from_the_learned_potentials": {"cell_angstrom": [10.5, 10.5, 29.0], "elements": "O O O O Si Si O Si Si Si Si O O Si O O O O Si O O O Si O O O Si Si O Si Si Si Si O O O O Si O O O Si O Si O O O O Si O O O O O O Si Si O Si O O O O O Si O O O O Si O O Hf O O O O O O O O O O O O O O Hf O Hf O Hf O O Hf O O O O O Hf Hf O Hf O O O O O Hf O Hf Hf Hf O Hf O Hf O Hf O O O O O O Hf Hf Hf O Hf O O O Hf Hf Hf O O O O Hf Hf O O B O B B Lu O O O O O B Lu O O O B O O B", "tags": "11100110101111110100100100100100010101110111101110000011010011101010010111211112112221122211221212112121222222211222121212121112221211212112111211111111111111111111", "positions_angstrom": [[1.448, 3.923, 11.236], [10.325, 7.84, 12.204], [0.689, 3.361, 13.752], [1.158, 9.436, 7.385], [10.282, 9.322, 8.191], [6.546, 5.864, 12.603], [4.682, 0.91, 13.362], [3.871, 9.848, 6.699], [0.28, 3.254, 12.162], [7.702, 5.45, 6.65], [3.68, 0.306, 9.57], [4.117, 7.043, 10.866], [1.187, 6.376, 10.733], [8.442, 6.463, 14.895], [4.457, 8.804, 12.898], [9.35, 3.96, 12.125], [6.388, 6.367, 6.451], [1.163, 9.908, 12.005], [8.786, 3.986, 9.044], [4.925, 8.612, 6.529], [10.24, 4.535, 9.405], [4.45, 1.598, 9.02], [5.206, 7.167, 7.212], [8.968, 10.042, 11.565], [5.641, 7.363, 8.777], [8.546, 9.056, 5.611], [4.037, 7.333, 12.465], [4.771, 2.083, 7.507], [7.656, 3.997, 5.916], [1.182, 4.952, 9.996], [1.164, 9.407, 5.773], [3.706, 4.853, 8.107], [9.131, 0.048, 6.014], [4.809, 4.973, 9.327], [3.899, 6.18, 7.172], [7.805, 3.497, 10.219], [9.299, 10.493, 7.644], [7.874, 3.354, 11.824], [6.667, 10.025, 12.534], [5.052, 6.24, 13.148], [9.624, 7.906, 7.73], [10.319, 9.234, 11.373], [2.488, 7.261, 12.871], [8.079, 0.305, 12.685], [4.543, 10.301, 10.841], [0.422, 7.996, 5.365], [2.233, 0.823, 10.096], [6.586, 6.262, 11.015], [5.321, 6.377, 10.002], [3.931, 3.467, 7.275], [6.352, 2.299, 7.375], [4.395, 0.877, 6.464], [0.125, 0.099, 5.307], [2.744, 9.601, 5.514], [8.522, 0.373, 18.175], [1.598, 0.883, 11.574], [9.46, 7.758, 6.095], [7.691, 6.644, 13.456], [7.792, 2.586, 6.721], [8.871, 6.288, 5.875], [6.795, 4.259, 12.622], [7.738, 1.832, 12.245], [8.935, 4.997, 15.157], [8.246, 1.367, 5.732], [5.088, 10.173, 12.379], [8.867, 2.793, 7.933], [5.415, 8.339, 15.437], [2.251, 5.004, 8.806], [7.91, 5.144, 8.256], [1.062, 6.81, 12.289], [3.472, 9.816, 8.287], [0.032, 9.205, 9.768], [1.925, 2.44, 18.32], [3.158, 5.926, 20.024], [1.437, 9.458, 23.69], [8.597, 4.302, 17.956], [0.686, 5.662, 13.371], [7.198, 6.825, 16.008], [5.625, 6.14, 19.366], [6.68, 5.96, 23.692], [3.097, 9.546, 19.92], [3.166, 4.232, 18.039], [1.752, 7.707, 21.873], [9.495, 9.463, 23.64], [9.491, 5.967, 23.647], [8.18, 7.675, 18.279], [0.611, 4.099, 17.994], [5.532, 0.71, 23.261], [4.282, 4.217, 21.68], [8.124, 5.963, 22.171], [5.651, 9.447, 19.933], [4.265, 7.799, 19.552], [4.282, 0.71, 21.675], [7.008, 4.212, 21.877], [7.234, 5.82, 18.202], [7.007, 0.711, 21.876], [2.668, 7.655, 18.245], [4.238, 5.97, 23.638], [8.334, 5.815, 20.012], [0.383, 6.026, 19.672], [5.536, 4.211, 23.264], [4.58, 0.768, 19.563], [7.006, 7.712, 21.879], [4.597, 4.217, 19.487], [1.755, 0.71, 21.873], [9.534, 0.711, 21.686], [9.494, 2.461, 23.642], [6.681, 9.462, 23.693], [1.752, 4.214, 21.867], [2.87, 9.459, 22.157], [4.239, 9.462, 23.63], [9.923, 0.583, 19.568], [2.02, 9.635, 17.877], [0.289, 0.709, 23.268], [9.533, 4.214, 21.688], [5.532, 7.711, 23.265], [3.397, 9.265, 16.392], [0.29, 4.21, 23.268], [5.22, 8.366, 17.732], [0.287, 7.708, 23.271], [0.465, 2.394, 19.828], [1.436, 5.956, 23.691], [8.426, 9.42, 20.124], [1.437, 2.463, 23.684], [6.027, 0.73, 18.022], [3.176, 2.514, 20.012], [7.242, 2.397, 18.172], [2.872, 5.961, 22.159], [8.122, 9.462, 22.169], [4.239, 2.462, 23.629], [9.801, 4.144, 19.609], [6.681, 2.461, 23.688], [0.42, 9.024, 16.502], [3.207, 0.846, 18.057], [8.124, 2.461, 22.167], [9.648, 7.689, 19.652], [2.871, 2.463, 22.155], [5.693, 2.499, 19.763], [8.42, 2.463, 19.883], [9.534, 7.708, 21.687], [0.405, 9.224, 19.35], [1.843, 5.829, 18.287], [7.039, 9.473, 18.474], [4.281, 7.71, 21.677], [2.241, 4.568, 14.941], [6.691, 8.168, 15.895], [2.554, 1.583, 12.654], [1.254, 4.621, 14.016], [3.57, 1.655, 13.565], [9.935, 3.584, 16.205], [6.076, 4.107, 17.892], [1.639, 2.62, 16.174], [0.533, 6.647, 16.877], [0.648, 0.796, 17.869], [0.216, 1.744, 11.621], [0.058, 7.722, 16.195], [9.19, 0.015, 16.074], [9.576, 7.606, 15.197], [3.472, 2.511, 14.623], [8.806, 0.257, 14.091], [4.588, 8.698, 16.487], [7.434, 9.226, 16.323], [8.499, 2.122, 16.466], [2.455, 3.172, 15.258]]}, "structure_after_r2SCAN": {"cell_angstrom": [10.5, 10.5, 29.0], "elements": "O O O O Si Si O Si Si Si Si O O Si O O O O Si O O O Si O O O Si Si O Si Si Si Si O O O O Si O O O Si O Si O O O O Si O O O O O O Si Si O Si O O O O O Si O O O O Si O O Hf O O O O O O O O O O O O O O Hf O Hf O Hf O O Hf O O O O O Hf Hf O Hf O O O O O Hf O Hf Hf Hf O Hf O Hf O Hf O O O O O O Hf Hf Hf O Hf O O O Hf Hf Hf O O O O Hf Hf O O B O B B Lu O O O O O B Lu O O O B O O B", "tags": "11100110101111110100100100100100010101110111101110000011010011101010010111211112112221122211221212112121222222211222121212121112221211212112111211111111111111111111", "positions_angstrom": [[1.436, 3.825, 11.191], [10.291, 7.743, 12.228], [0.665, 3.227, 13.689], [1.158, 9.436, 7.385], [10.282, 9.322, 8.191], [6.46, 5.738, 12.557], [4.63, 0.853, 13.407], [3.871, 9.848, 6.699], [0.259, 3.163, 12.104], [7.702, 5.45, 6.65], [3.696, 0.294, 9.577], [4.086, 7.057, 10.856], [1.19, 6.287, 10.806], [8.269, 6.112, 14.899], [4.412, 8.758, 12.91], [9.336, 3.894, 12.101], [6.388, 6.367, 6.451], [1.13, 9.813, 12.012], [8.786, 3.986, 9.044], [4.925, 8.612, 6.529], [10.236, 4.538, 9.399], [4.45, 1.598, 9.02], [5.206, 7.167, 7.212], [8.938, 9.936, 11.604], [5.641, 7.363, 8.777], [8.546, 9.056, 5.611], [3.99, 7.287, 12.465], [4.771, 2.083, 7.507], [7.656, 3.997, 5.916], [1.185, 4.909, 9.995], [1.164, 9.407, 5.773], [3.706, 4.853, 8.107], [9.131, 0.048, 6.014], [4.796, 4.972, 9.33], [3.899, 6.18, 7.172], [7.809, 3.436, 10.2], [9.299, 10.493, 7.644], [7.863, 3.268, 11.803], [6.628, 9.975, 12.58], [4.976, 6.139, 13.1], [9.624, 7.906, 7.73], [10.29, 9.133, 11.382], [2.454, 7.19, 12.911], [8.059, 0.211, 12.718], [4.561, 10.291, 10.853], [0.422, 7.996, 5.365], [2.239, 0.761, 10.116], [6.549, 6.22, 11.003], [5.289, 6.383, 9.995], [3.931, 3.467, 7.275], [6.352, 2.299, 7.375], [4.395, 0.877, 6.464], [0.125, 0.099, 5.307], [2.744, 9.601, 5.514], [8.282, -0.068, 18.203], [1.566, 0.786, 11.575], [9.46, 7.758, 6.095], [7.605, 6.451, 13.458], [7.792, 2.586, 6.721], [8.871, 6.288, 5.875], [6.718, 4.136, 12.55], [7.777, 1.754, 12.277], [8.739, 4.626, 15.091], [8.246, 1.367, 5.732], [5.053, 10.132, 12.404], [8.867, 2.793, 7.933], [5.22, 7.959, 15.454], [2.251, 5.004, 8.806], [7.91, 5.144, 8.256], [1.026, 6.709, 12.361], [3.472, 9.816, 8.287], [0.007, 9.17, 9.775], [1.675, 1.99, 18.332], [2.909, 5.457, 20.052], [1.187, 8.993, 23.715], [8.37, 3.925, 17.964], [0.677, 5.566, 13.464], [7.003, 6.434, 15.985], [5.379, 5.685, 19.424], [6.429, 5.494, 23.718], [2.859, 9.088, 19.94], [2.933, 3.774, 18.067], [1.501, 7.242, 21.898], [9.244, 8.997, 23.665], [9.241, 5.502, 23.673], [7.951, 7.227, 18.3], [0.374, 3.662, 18.047], [5.282, 0.245, 23.286], [4.032, 3.752, 21.705], [7.874, 5.498, 22.196], [5.412, 8.984, 19.95], [4.04, 7.335, 19.577], [4.031, 0.245, 21.7], [6.757, 3.747, 21.902], [6.983, 5.396, 18.243], [6.756, 0.246, 21.902], [2.444, 7.197, 18.279], [3.987, 5.505, 23.663], [8.08, 5.368, 20.043], [0.145, 5.577, 19.72], [5.285, 3.746, 23.29], [4.334, 0.314, 19.59], [6.755, 7.246, 21.904], [4.352, 3.758, 19.52], [1.504, 0.245, 21.898], [9.284, 0.246, 21.712], [9.243, 1.996, 23.667], [6.43, 8.996, 23.718], [1.502, 3.748, 21.892], [2.619, 8.994, 22.182], [3.988, 8.997, 23.655], [9.683, 0.136, 19.593], [1.804, 9.179, 17.909], [0.039, 0.244, 23.293], [9.283, 3.748, 21.713], [5.281, 7.246, 23.29], [3.186, 8.799, 16.448], [0.04, 3.745, 23.294], [5.023, 7.874, 17.749], [0.037, 7.243, 23.296], [0.217, 1.941, 19.85], [1.186, 5.491, 23.716], [8.181, 8.962, 20.147], [1.186, 1.998, 23.709], [5.791, 0.282, 18.061], [2.921, 2.054, 20.035], [6.999, 1.949, 18.193], [2.622, 5.496, 22.185], [7.872, 8.996, 22.194], [3.989, 1.997, 23.654], [9.551, 3.702, 19.635], [6.43, 1.996, 23.714], [0.234, 8.599, 16.56], [2.966, 0.4, 18.082], [7.874, 1.996, 22.192], [9.418, 7.238, 19.675], [2.621, 1.998, 22.18], [5.442, 2.039, 19.804], [8.171, 2.025, 19.897], [9.284, 7.243, 21.712], [0.163, 8.782, 19.389], [1.606, 5.38, 18.328], [6.81, 9.028, 18.494], [4.031, 7.244, 21.702], [1.999, 4.337, 15.156], [6.502, 7.775, 15.889], [2.49, 1.46, 12.688], [1.148, 4.467, 14.1], [3.48, 1.539, 13.622], [9.692, 3.231, 16.231], [5.846, 3.664, 17.954], [1.396, 2.256, 16.171], [0.244, 6.226, 16.98], [0.398, 0.354, 17.872], [0.185, 1.653, 11.566], [-0.158, 7.31, 16.263], [9.03, -0.363, 16.12], [9.407, 7.229, 15.236], [3.31, 2.345, 14.714], [8.766, 0.11, 14.141], [4.386, 8.244, 16.513], [7.25, 8.827, 16.326], [8.291, 1.734, 16.54], [2.239, 2.918, 15.346]]}, "run_times": ["melt and quench of 2 cells with the learned potential PET-MAD, 64 runs (164 atoms): 1,990 to 3,538 s each on 4 vCPUs (AMD EPYC, Intel Xeon).", "r²SCAN relaxation, 128 runs (164 atoms): 103 to 1,039 s each on 16 vCPUs (AMD EPYC, Intel Xeon).", "HSE06 single point, 4 runs (164 atoms): 439 to 869 s each on 16 vCPUs (AMD EPYC, Intel Xeon)."]}